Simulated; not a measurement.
{"formula": "K4Mo2O6S2·3H2O", "space_group": "C2/c", "property": "refractive index and optical absorption", "method": {"name": "r²SCAN by independent particles, moved to HSE06's gap, without excitons, local fields, phonons or spin–orbit coupling", "program": "dft", "known_error": "In our tests on 54 crystals with direct gaps over 1.2 eV, it missed the refractive index measured below the gap by 3% on average, while Abbe numbers were about a quarter too high, and absorption near the edge was often only half the measured."}, "notes": ["The onsets share the error of HSE06's gap. In our tests on 35 oxides of early transition metals to which it gave over 4 eV, HSE06's gap was always wider than the measured one, mostly an edge of absorption, by 1.0 eV on average.", "Coordinates of k are in the reciprocal axes of the conventional cell.", "The remaining notes are on the crystal's structure and ground state.", "In a wide-gap oxide of Ti, V, Nb, Ta, Mo or W, the gap in r²SCAN is typically 0 to 15% below the measured edge of absorption, by our tests."], "structure": {"cell": {"a": 9.867, "b": 8.356, "c": 18.492, "beta": 99.34}, "sites": [["K", "8f", 0.0677, 0.1944, 0.0611], ["K", "8f", 0.2067, 0.0134, 0.7861], ["Mo", "8f", 0.0757, 0.3842, 0.8794], ["O", "4e", 0, 0.2097, 0.25], ["O", "8f", 0.0201, 0.4425, 0.1493], ["O", "8f", 0.1627, 0.4097, 0.9693], ["O", "8f", 0.1949, 0.1148, 0.4286], ["O", "8f", 0.1993, 0.3431, 0.8241], ["H", "8f", 0.0042, 0.2844, 0.2096], ["H", "8f", 0.2378, 0.304, 0.5789], ["H", "8f", 0.2455, 0.0446, 0.4659], ["S", "8f", 0.0647, 0.1728, 0.6235]], "relaxed_in": "r²SCAN", "starting_structure": "a calculated one from the Materials Project"}, "values": {"refractive_index_at_long_wavelengths": 1.78, "electronic_permittivity": 3.19, "refractive_index_at_589_nm": 1.84, "refractive_index_at_589_nm_by_polarisation": {"perpendicular to the ab plane": 1.76, "along a": 1.86, "along b": 1.89}, "birefringence_at_long_wavelengths": 0.098, "birefringence_at_589_nm": 0.126, "abbe_number": 20, "onset_of_direct_absorption_at_1_per_μm_eV": 4.42, "onset_above_band_gap_eV": 0.04, "onset_of_direct_absorption_at_10_per_μm_eV": 4.53, "direct_absorption_at_589_nm_per_μm": 0, "efficiency_of_an_ideal_solar_cell_0.5_μm_thick_by_direct_absorption_percent": 0.0}, "ground_state": {"method": "r²SCAN", "program": "dft", "energy_above_hull_meV_per_atom": 0, "magnetic_order": "none"}, "notes_on_the_results": {"notes": ["Every transition is moved up by 0.80 eV, which makes the least direct gap 4.41 eV, as in HSE06. That is also its band gap, to within 0.02 eV.", "The transition across r²SCAN's least direct gap, at the zone-boundary point k = (0.5, 0.5, 0), is weak: its Kane energy 2|p|²/m is 0.07 eV, as a mean over polarisations. That is summed over the 2 transitions within about 0.03 eV of the lowest. The first transition at that point whose mean Kane energy is 1 eV or more lies 0.27 eV higher.", "Some polarisation reaches 1 per μm at 4.41 eV, and at 4.49 eV all of them do, a spread of 0.08 eV. The first polarisation lies along b and the last perpendicular to the ab plane, 90° apart.", "Up to 11 eV, the mean ε₂, smoothed by 0.1 eV, has 6 peaks, of which the lowest in energy and the most prominent are 6.6 at 4.8 eV, 2.8 at 5.9 eV, 5.2 at 6.9 eV and 4.3 at 8.0 eV."]}, "run_times": {"this_property": ["HSE06 single point with band energies (46 atoms, 9 k-points, bands at 5 k-points): 38 s on 16 vCPUs (AMD EPYC).", "r²SCAN single point with independent-particle optics (46 atoms, 24 k-points, 12-point k-mesh for the optics, 309 bands, k·p interpolation between the k-points): 56 s on 16 vCPUs (AMD EPYC).", "r²SCAN single point with independent-particle optics (46 atoms, 24 k-points, 1 k-point for the optics, 104 empty bands): 27 s on 16 vCPUs (AMD EPYC).", "Together these used 32 vCPU-minutes."]}}